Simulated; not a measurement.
{"formula": "ZrCu2Al2", "space_group": "I4/mmm", "property": "optical response and colour of a metal", "method": {"name": "r²SCAN", "program": "dft", "known_error": "In our tests on 21 metals, its reflectance near 633 nm missed the measured one by 4 percentage points in the median, but by 19 to 28 in copper, TiN and AuAl₂, and in an earlier test by 38 in VN."}, "notes": ["The spectrum is that of independent particles, without local fields or spin–orbit coupling. The free electrons' damping isn't calculated, but taken as 0.1 eV. The transitions between bands are smeared by 0.1 eV, and their lifetimes, which would smooth peaks and dips, are left out.", "A reflectance is a flat surface's at normal incidence, and the colour is that of its mirror reflection in daylight. They and ε are means over polarisations. The film is free-standing and has that mean ε, and the sunlight is AM1.5G. The sphere is far smaller than the wavelength, and a value for a range is a mean over photon energy.", "r²SCAN puts the filled d bands of Cu too high, so any transitions from them begin too low, in a true metal by some tenths of an eV.", "The lowest plasmon is taken as the first energy at which ε₁ rises through zero with an ε₂ under 2, or under 5 if that zero is sharp. The strongest peak of energy loss can lie far higher. Over 8 eV ε₁ often grazes zero, so the plasmon can be many eV wide, and another zero could have counted. Its energy hasn't been tested against measurement."], "structure": {"cell": {"a": 3.904, "c": 10.217}, "sites": [["Zr", "2a", 0, 0, 0], ["Cu", "4e", 0, 0, 0.3893], ["Al", "4d", 0, 0.5, 0.25]], "relaxed_in": "r²SCAN", "starting_structure": "a calculated one from the Alexandria database"}, "values": {"unscreened_plasma_energy_of_free_electrons_eV": 5.17, "least_unscreened_plasma_energy_over_polarisations_eV": 4.61, "polarisation_of_plasmon_and_onset": "across c", "lowest_plasmon_eV": 15.41, "interband_onset_eV": null, "reflectance_percent": {"450 nm": 49, "550 nm": 53, "633 nm": 56, "650 nm": 55}, "permittivity_at_633_nm": {"ε1": 0.36, "ε2": 22}, "interband_ε2": {"0.5 eV": 44, "0.75 eV": 40, "1 eV": 28, "1.25 eV": 18, "1.5 eV": 16, "2 eV": 21, "3 eV": 16, "5 eV": 8.7}, "colour_CIELAB": {"L*": 78, "a*": 2, "b*": 4, "C*": 4}, "sunlight_absorbed_by_an_opaque_piece_percent": 42, "daylight_through_a_10_nm_film_percent": 24, "width_of_hyperbolic_range_eV": 0.0, "absorption_of_a_small_sphere_in_water_um2_per_um3": {"400 to 700 nm": 14, "700 to 1350 nm": 6.3}, "mean_interband_ε2_from_800_to_2500_nm": 28}, "ground_state": {"method": "r²SCAN", "program": "dft", "energy_above_hull_meV_per_atom": 96, "magnetic_order": "none"}, "notes_on_the_results": {"notes": ["The free electrons' plasma energy is 5.17 eV (5.4 across c and 4.6 along c). The plasmon is given for light polarised across c, where the crystal conducts best. That polarisation's ε₁ first rises through zero at 1.53 eV, but with an ε₂ of 15 that is too damped to count as a plasmon. The lowest zero that is sharp, or has little loss, is the plasmon at 15.41 eV.", "Up to 8 eV, the mean ε₂ of the transitions between bands has a local peak of 23 at 1.8 eV. For light polarised across c, the ε₂ of the transitions between bands is already over 1 at 0.3 eV, the lowest energy that is looked at, so no onset is given. A clear window, in which it stays under 1 just above the plasmon, is looked for only where the plasmon lies under 5 eV.", "At 633 nm, by axis, ε is −1.6 + 21i across c and 4.3 + 26i along c.", "Between 0.5 and 5 eV, a small sphere of it in water absorbs with its most prominent peak at 1.48 eV, where its cross-section for each volume is 9.4 μm² per μm³ and ε is −2.3 + 14i for the polarisation that absorbs most. By 5 eV that cross-section has risen further, to 61. The sphere's plasmon needs ε₁ near −3.5 and a small ε₂.", "From 1.87 eV to 2.43 eV, ε₁ is negative for one polarisation and positive for another, and that is the widest of several such stretches. But to count as hyperbolic it has to be larger in size than ε₂ in both, and no such range is 0.05 eV wide. Within that stretch it comes nearest at 2.07 eV, where ε is −2.4 + 19i across c and 3.2 + 25i along c."]}, "run_times": {"this_property": ["r²SCAN single point with independent-particle optics (5 atoms, 864 k-points, 59 bands, k·p interpolation between the k-points): 63 s on 4 vCPUs (Intel Xeon)."]}}